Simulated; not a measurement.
{"formula": "Ba2RuIrO6", "space_group": "R-3m", "property": "electric field gradients and quadrupole couplings", "method": {"name": "r²SCAN", "program": "dft", "known_error": "These runs use the DFT code's usual PAW data, as the ground state did."}, "notes": ["The gradients are for atoms at rest. Vzz is the tensor's principal value of largest size. A coupling is the size of eQVzz/h, for the isotope's tabulated quadrupole moment Q (Stone, IAEA, INDC(NDS)-0833, 2021). A site's number counts its element's sites in the structure's order.", "Spin–orbit coupling is left out, which can move the gradients at and beside Ir. In our tests it moved some heavy elements' by next to nothing, and Bi's in Bi₂Se₃ by over half.", "The gradients are those of the magnetic state, whose order, uneven filling of the orbitals or slight distortion can give a site a gradient or an asymmetry that the structure's symmetry forbids. Where it makes a site's atoms differ, the largest is given. An NQR line leaves out the hyperfine field of that order, which would split it.", "The gradient at Ru depends on how its open d shell is filled, which spin–orbit coupling, left out here, can change. In our tests on four salts of Fe with nearly degenerate d orbitals, the splittings were mostly 1.6 to 3 times too large.", "The remaining notes are on the crystal's structure and ground state.", "The magnetic orders were compared without spin–orbit coupling, which is strong on Ru, and can change which is lowest.", "r²SCAN can choose the wrong magnetic order, or give one to a crystal that really has none."], "caution": "The crystal's structure or ground state is in some doubt; see the notes after the results.", "values": {"sites": {"Ba1": {"Vzz_1e21_V_per_m2": 7.02, "asymmetry": 0.0, "isotope": "137Ba", "quadrupole_coupling_size_MHz": 40.0, "highest_NQR_line_MHz": 20.0}, "Ba2": {"Vzz_1e21_V_per_m2": 2.12, "asymmetry": 0.0, "isotope": "137Ba", "quadrupole_coupling_size_MHz": 12.1, "highest_NQR_line_MHz": 6.05}, "Ru": {"Vzz_1e21_V_per_m2": -0.7, "asymmetry": 0.0, "isotope": "101Ru", "quadrupole_coupling_size_MHz": 7.78, "highest_NQR_line_MHz": 2.33}, "Ir1": {"Vzz_1e21_V_per_m2": -4.27, "asymmetry": 0.0, "Vzz_axis": "along c", "isotope": "191Ir", "quadrupole_coupling_size_MHz": 84.2, "highest_NQR_line_MHz": 42.1}, "Ir2": {"Vzz_1e21_V_per_m2": 12.4, "asymmetry": 0.0, "Vzz_axis": "along c", "isotope": "191Ir", "quadrupole_coupling_size_MHz": 245, "highest_NQR_line_MHz": 123}, "O1": {"Vzz_1e21_V_per_m2": -8.84, "asymmetry": 0.17, "isotope": "17O", "quadrupole_coupling_size_MHz": 5.47, "highest_NQR_line_MHz": 1.63}, "O2": {"Vzz_1e21_V_per_m2": 11.8, "asymmetry": 0.14, "isotope": "17O", "quadrupole_coupling_size_MHz": 7.28, "highest_NQR_line_MHz": 2.18}}}, "structure": {"cell": {"a": 5.745, "c": 28.888}, "sites": [["Ba", "6c", 0, 0, 0.1252], ["Ba", "6c", 0, 0, 0.2887], ["Ru", "6c", 0, 0, 0.4097], ["Ir", "3a", 0, 0, 0], ["Ir", "3b", 0, 0, 0.5], ["O", "18h", 0.1544, 0.8456, 0.4539], ["O", "18h", 0.1648, 0.8352, 0.0401]], "relaxed_in": "r²SCAN", "starting_structure": "a calculated one from the Alexandria database"}, "ground_state": {"method": "r²SCAN", "program": "dft", "energy_above_hull_meV_per_atom": 7, "magnetic_order": "antiferromagnetic", "kind_of_order_is_decided_in_this_method": false}, "notes_on_the_results": {"notes": ["By Löwdin's projections in the DFT code, Ir1's d orbitals hold 7.06 electrons, and dxy + dx²−y² − (dxz + dyz)/2 − dz² is −0.05, with z along the axis of Vzz; Ir2's d orbitals hold 7.21 electrons, and dxy + dx²−y² − (dxz + dyz)/2 − dz² is +0.37, with z along the axis of Vzz. These counts move charge from anions to cations, so they compare only between sites with like neighbours, and to about 0.03 electron. A positive imbalance makes Vzz more positive, but uneven p orbitals, which aren't counted, often outweigh it.", "The gradient at Ir1 and Ir2 is less sure than the known error says.", "The remaining notes are on the crystal's structure and ground state.", "The magnetic order is undecided, since a last start reached a state below the one that is given, and no other orders were tried there.", "Relaxed from bonds that are long and short in turn from ion to ion, which the starting structure's symmetry forbids, the crystal reaches a state with opposed spins that lies 23 meV per Ru below the state that is given, with a gap of about 0.6 eV. That shifts atoms by up to 0.30 Å, and the gain includes any tilts or other moves that come with it. So it would distort, and the values are the undistorted crystal's.", "Without a U, the gap in r²SCAN of a compound with moments on an open d shell can be several times too narrow."]}, "run_times": {"this_property": ["r²SCAN single point with electric field gradients (20 atoms, 200 k-points, spin-polarised): 3.5 min on 4 vCPUs (Intel Xeon).", "r²SCAN single point (20 atoms, 200 k-points, spin-polarised): 41 s on 16 vCPUs (AMD EPYC).", "Together these used 25 vCPU-minutes."]}}